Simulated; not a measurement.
{"formula": "HgFeBrF4", "space_group": "C2/m", "property": "refractive index and optical absorption", "method": {"name": "r²SCAN+U+rVV10 by independent particles, moved to HSE06's gap, without excitons, local fields, phonons or spin–orbit coupling", "program": "dft", "known_error": "We have no test on magnets, and in our tests on 54 other crystals with direct gaps over 1.2 eV, it missed the refractive index measured below the gap by 3% on average."}, "notes": ["In a magnet one shift for all transitions is crude, and those within an ion's own shell, which colour many such crystals, are missing. Local fields would lower the index and the absorption most for light polarised perpendicular to its layers. In our tests on four layered semiconductors, that index less the one within the layers was 0.2 to 0.6 too high, so a large birefringence may be half the real one, and a small one many times too small or of the wrong sign. If p, d or f levels of Hg form a band edge, spin–orbit coupling mixes them, which can brighten a weak or forbidden transition, though not one that parity forbids, and can shrink the spread between polarisations.", "The onsets share the error of HSE06's gap. In our tests on 44 magnetic insulators of 3d metals, HSE06 missed the measured gap, mostly an edge of absorption, by 0.7 eV on average, and was usually too wide.", "The remaining notes are on the crystal's structure and ground state.", "In our tests on five chlorides and bromides, the gap in r²SCAN with a U was up to 1.5 eV too narrow. We have tested no fluoride, whose gap may be several eV too narrow.", "r²SCAN+U+rVV10 can choose the wrong magnetic order, or give one to a crystal that really has none."], "structure": {"cell": {"a": 11.134, "b": 7.687, "c": 7.257, "beta": 122.23}, "sites": [["Hg", "4i", 0.2055, 0, 0.1556], ["Fe", "4i", 0.3723, 0, 0.7535], ["Br", "4i", 0.0333, 0, 0.7617], ["F", "4i", 0.3723, 0, 0.4933], ["F", "4i", 0.4242, 0, 0.0746], ["F", "8j", 0.2239, 0.299, 0.2864]], "relaxed_in": "r²SCAN+U+rVV10 (U = 2.5 eV on Fe)", "starting_structure": "a calculated one from the Alexandria database"}, "values": {"refractive_index_at_long_wavelengths": 1.76, "electronic_permittivity": 3.09, "refractive_index_at_589_nm": 1.81, "refractive_index_at_589_nm_by_polarisation": {"along b": 1.7, "at 4° from a": 1.76, "nearly perpendicular to the ab plane": 1.96}, "birefringence_at_long_wavelengths": 0.224, "birefringence_at_589_nm": 0.268, "abbe_number": 17, "onset_of_direct_absorption_at_1_per_μm_eV": 3.1, "onset_above_band_gap_eV": 0.04, "onset_of_direct_absorption_at_10_per_μm_eV": 4.35, "direct_absorption_at_589_nm_per_μm": 0, "efficiency_of_an_ideal_solar_cell_0.5_μm_thick_by_direct_absorption_percent": 3.0}, "ground_state": {"method": "r²SCAN+U+rVV10", "program": "dft", "energy_above_hull_meV_per_atom": 133, "magnetic_order": "antiferromagnetic"}, "notes_on_the_results": {"notes": ["Every transition is moved up by 0.82 eV, which makes the least direct gap 3.10 eV, as in HSE06. The band gap in HSE06 is 3.06 eV, and without phonons nothing is absorbed between the two.", "The transition across r²SCAN+U+rVV10's least direct gap, at Γ, is weak: its Kane energy 2|p|²/m is 0.09 eV, as a mean over polarisations. The first transition at that point whose mean Kane energy is 1 eV or more lies 1.63 eV higher.", "Some polarisation reaches 1 per μm at 3.10 eV, and at 3.74 eV all of them do, a spread of 0.64 eV. The first polarisation lies at 17° from c and the last along b, 90° apart. In between, the strongest absorption falls back to 1.5 per μm, at 3.32 eV.", "Up to 10 eV, the mean ε₂, smoothed by 0.1 eV, has peaks of 2.7 at 6.5 eV, 3.6 at 8.0 eV and 3.1 at 8.8 eV.", "Sunlight (AM1.5G) offers 1.6 mA/cm² above the band gap of 3.06 eV, of which a film 500 nm thick on a mirror, with no reflection at its front, absorbs 1.2. With only the radiative loss of a perfect absorber with that gap, a film's efficiency would be 3.0%."]}, "run_times": {"this_property": ["HSE06 single point with band energies (14 atoms, 3×3×3 k-mesh, bands at 5 k-points, spin-polarised): 77 s on 16 vCPUs (Intel Xeon).", "r²SCAN+U+rVV10 single point with independent-particle optics (14 atoms, 144 k-points, 36-point k-mesh for the optics, 133 bands, k·p interpolation between the k-points, spin-polarised): 71 s on 16 vCPUs (Intel Xeon).", "r²SCAN+U+rVV10 single point with independent-particle optics (14 atoms, 144 k-points, 1 k-point for the optics, 33 empty bands, spin-polarised): 95 s on 16 vCPUs (Intel Xeon).", "Together these used 65 vCPU-minutes."]}}